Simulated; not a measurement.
{"material": "Au₅Sn with Zn on 4 of 20 Au sites and Sb on 1 of 4 Sn sites", "family": "alloyed compounds of solder joints and wire bonds", "design": {"compound": "Au5Sn", "pad_additive": "Zn", "pad_percent": 20, "solder_additive": "Sb", "solder_percent": 10}, "formula": "Au16Zn4Sn3Sb", "started_from": "a measured structure of the plain compound (Osada et al., Transactions of the Japan Institute of Metals, 1974; Crystallography Open Database 1510571)", "space_group_of_that_start": "R32", "method": "r²SCAN, at 0 K, with the cell and atoms relaxed and without spin–orbit coupling", "check_against_measurements": {"summary": "For plain compounds the change of volume passed its check against diffraction, where differences between two missed by 1.6 percentage points (root mean square, 106 crystals), or 2.1 for those of Fe and Co (19). So did an additive's effect on it in alloys without Fe or Co, missing by 0.8 in 10 series. The heat was compared with calorimetry on 52 crystals, and on 11 additions, whose effects it missed by 3.7 kJ for each mole of atoms, against a bar of 2.5, and the energy above rivals is unchecked.", "properties": {"change of volume": {"bar": "missed, with an error in an additive's effect of 1.01 percentage points in alloys with Fe or Co, the only ones that missed, against a bar of 1 and 1.7 for predicting no change", "least_change_taken_as_resolved": "2.2 percentage points"}, "heat of reaction": {"bar": "missed, with an error in a change of 11 kJ for each mole of atoms, against a bar of 8 and 27 for predicting no change", "least_change_taken_as_resolved": "11.1 kJ/mol of atoms"}}}, "warnings": "The compound is in the lowest of the ordered structures that were tried, which isn't always the one that is known, and it may form only when hot or under pressure. Most measured compounds of Cu, Ni, Fe and Co give out more heat than is calculated, so a positive heat needn't mean that one doesn't form. The rivals are the elements and a list of binary compounds, calculated in the same way, with no solid solutions or ternary compounds. Phonons aren't tested.", "volume_change_on_forming_from_the_solid_elements_percent": 1.67, "heat_of_formation_kJ_per_mole_of_atoms": -8.07, "energy_above_its_rivals_kJ_per_mole_of_atoms": 6.63, "rivals_lowest_mixture_by_shares_of_the_atoms": {"Au": 0.021, "Au3Zn": 0.667, "AuSb2": 0.063, "AuSn": 0.25}, "largest_move_of_an_atom_on_relaxing_angstrom": 1.58, "largest_strain_of_the_cells_shape_percent": 14.8, "passes_the_test_of_stability": false, "test_of_stability": "On relaxing, no atom moves by over 0.6 Å and the cell's shape strains by at most 12%. The crystal also lies at most 5 kJ for each mole of atoms above its rivals, or, if the compound without additives already lies above its own rivals, at most 5 kJ more than that.", "volume_cubic_angstrom_per_atom": 19.174, "density_g_per_cm3": 14.04, "structure_before_relaxing": {"cell_angstrom": [[7.7292, 0.0, 0.0], [0.7461, 7.6931, 0.0], [3.4916, 3.1693, 7.6633]], "symbols": ["Au", "Au", "Au", "Au", "Au", "Sb", "Zn", "Au", "Zn", "Au", "Au", "Sn", "Au", "Au", "Au", "Zn", "Au", "Sn", "Au", "Au", "Au", "Zn", "Au", "Sn"], "fractional_positions": [[0.25395, 0.25395, 0.8307], [0.24605, 0.24605, 0.1693], [0.58685, 0.41315, 0.5], [0.33157, 0.66842, 0.66315], [0.58157, 0.41842, 0.83685], [0.75, 0.75, 0.5], [0.75395, 0.75395, 0.8307], [0.74605, 0.74605, 0.1693], [0.08685, 0.91315, 0.5], [0.83158, 0.16842, 0.66315], [0.08158, 0.91842, 0.83685], [0.25, 0.25, 0.5], [0.50395, 0.00395, 0.3307], [0.49605, 0.99605, 0.6693], [0.83685, 0.16315, 0.0], [0.58157, 0.41842, 0.16315], [0.83157, 0.16842, 0.33685], [0.0, 0.5, -0.0], [0.00395, 0.50395, 0.3307], [0.99605, 0.49605, 0.6693], [0.33685, 0.66315, -0.0], [0.08158, 0.91842, 0.16315], [0.33157, 0.66843, 0.33685], [0.5, -0.0, -0.0]]}, "structure_after_relaxing": {"cell_angstrom": [[7.675, -0.6596, 0.0648], [0.0715, 7.2459, 0.7473], [3.2547, 3.4133, 8.6754]], "symbols": ["Au", "Au", "Au", "Au", "Au", "Sb", "Zn", "Au", "Zn", "Au", "Au", "Sn", "Au", "Au", "Au", "Zn", "Au", "Sn", "Au", "Au", "Au", "Zn", "Au", "Sn"], "fractional_positions": [[0.23826, 0.1859, 0.85586], [0.26625, 0.21921, 0.20308], [0.65619, 0.38129, 0.42436], [0.22314, 0.60656, 0.65276], [0.46107, 0.52106, 0.85863], [0.64059, 0.67764, 0.52353], [0.75308, 0.77509, 0.82922], [0.8305, 0.72819, 0.08878], [0.04527, 0.89497, 0.50745], [0.88278, 0.16872, 0.59816], [0.11133, 0.92132, 0.75297], [0.26622, 0.36149, 0.49671], [0.44243, 0.02975, 0.44571], [0.49452, 0.97618, 0.73668], [0.85565, 0.16593, 0.00812], [0.64396, 0.33921, 0.15788], [0.85636, 0.0936, 0.32693], [0.08043, 0.50069, -0.00671], [0.06075, 0.51755, 0.27652], [0.842, 0.49199, 0.71818], [0.46133, 0.63562, 0.1047], [0.05201, 0.9173, 0.16909], [0.30456, 0.80692, 0.30485], [0.53165, 0.08509, -0.03358]]}, "additives_sites": "One ordered arrangement, the lowest that the learned potential PET-MAD found on relaxing candidates. It also gave the starting volume.", "run_times": ["search of arrangements with the learned potential PET-MAD (24 atoms): 95 s on 16 vCPUs (Intel Xeon).", "r²SCAN relaxation of the cell, 2 runs (24 atoms): 3,525 to 4,937 s each on 16 vCPUs (AMD EPYC, Intel Xeon).", "r²SCAN bands in the DFT code (24 atoms): 253 s on 16 vCPUs (Intel Xeon)."]}